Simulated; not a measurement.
{"material": "amorphous SiO₂/largely crystalline HfO₂ with an oxide layer of 50% Sc and 50% Tc", "family": "dipole layers between amorphous silica and largely crystalline hafnia", "design": {"dopant": "Sc", "codopant": "Tc", "share": 50}, "added_cations_1e14_per_cm2": {"Sc": 3.63, "Tc": 3.63}, "method": "Learned potentials made this structure. NEP89 quenched the two films, and PET-MAD relaxed them, and then, with every mass set to 25 u, melted the middle of the stack at 5000 K, held it at 3200 K for 4.5 ps, cooled it to 1400 K in 9 ps and then to 100 K, and relaxed it. r²SCAN at 500 eV (PAW, Γ point, dipole correction) then relaxed it for up to 12 steps, towards 0.12 eV/Å. Atoms tagged 0 stayed where the potentials put them, and those tagged 2 moved as one body. The undoped stacks' and crystalline oxides' values were calculated beforehand in the DFT code, with the same PAW files. A threshold shift is the vacuum step of a blank, which is the same stack with a layer of HfO₂, less this stack's. In trials with Tc alone, no chain of bonds joined the silica to the hafnia in 8 of 11 cells. The shift of such a cell is that of two separate faces with the oxide between them, and not of a bonded gate stack.", "check_against_measurements": "This method missed its check: for six elements, differences between mean shifts were 0.32 V off, where 0.25 was allowed and predicting no change gives 0.44. That supports a large change's direction, and not its size. The other quantities are unchecked. Measured with Sc alone, in other stacks: −0.05 V for a whole film of its oxide, with fixed charge taken out (Adachi et al., ECS Transactions 11(4), 157, 2007). No measured shift was compared for Tc.", "limits": "There is no silicon channel, gate metal or fixed charge, and the layer was put at the interface by hand. The potentials have no explicit long-range electrostatics. PET-MAD's energies favour large dipoles more than r²SCAN's do, so it probably exaggerates differences between layers. The slab's free faces can set its gap. The melt's height is fixed by an assumed volume for each oxide, which the added thickness mostly repeats.", "note": "This is one small glass. Its step scatters from glass to glass by 0.6 to 1.2 V, depending on the layer, so only the mean of many is a prediction. A state's shares are as the DFT code divides it among the atoms, and another division would give other shares.", "zero_of_the_shifts": "The blank only adds HfO₂ to HfO₂, which should shift nothing, yet its vacuum step lies 0.26 ± 0.05 V from that of the stack with no layer, for an unknown cause. So the zero of these shifts is unsure by about that much, and those from the blank were mostly more negative than the measured ones. This layer's mean shift is negative from the blank and positive from the stack with no layer, so the calculation doesn't show which way it moves a threshold.", "threshold_shift_of_all_cells_V": {"mean": -0.241, "standard_error": 0.084, "cells": 105, "mean_from_the_stack_with_no_layer": 0.039}, "r2SCAN": {"vacuum_step_hafnia_less_silica_eV": -0.716, "slab_gap_eV": 1.338, "highest_filled_state_shares": {"Si": 0.0, "O": 0.94, "Hf": 0.06, "Tc": 0.0, "Sc": 0.0}, "lowest_empty_state_shares": {"Si": 0.01, "O": 0.5, "Hf": 0.01, "Tc": 0.48, "Sc": 0.01}, "threshold_shift_V": -0.889, "largest_force_left_eV_per_angstrom": 0.097, "dopants": {"Sc": {"effective_coordination_number": 5.53, "oxygen_bond_angstrom": 2.109, "share_of_its_oxygens_on_Si": 0.13, "share_of_its_oxygens_on_Hf": 0.74}, "Tc": {"effective_coordination_number": 3.91, "oxygen_bond_angstrom": 1.712, "share_of_its_oxygens_on_Si": 0.12, "share_of_its_oxygens_on_Hf": 0.12}}, "Si_O_Si_bridges": 45, "oxygens_on_one_Si": 6, "O_O_bonds": 0}, "structure_from_the_learned_potentials": {"cell_angstrom": [10.5, 10.5, 31.0], "elements": "Si Si O O Si O O Si O Si Si Si O O O O Si Si O O O O Si O O O O O Si O Si O O O O O Si O Si O Si O O O O O O O O O Si O Si Si Si Si O Si O O O O O Si Si O O O O O O Si O Hf O Hf O O O O O O O O O Hf O Hf Hf O O O O O O Hf Hf O Hf Hf O O O O O O Hf Hf O Hf Hf Hf O O Hf O Hf O O Hf O Hf O O Hf Hf O Hf O O O O O O Hf O O O O Hf O Hf O O O Tc O Tc O Sc O O O O O Tc O O O O Sc O O O Sc O Tc O O Sc O O", "tags": "0110000100011010001011010101101001010110101110000001011100011110110101012221211111212112122112121111211222211121222122222222121122211122112211111111111111111111111111111111", "positions_angstrom": [[4.136, 7.156, 6.485], [9.951, 8.313, 13.233], [7.632, 2.813, 11.248], [8.192, 3.64, 8.803], [0.783, 10.255, 6.137], [3.46, 0.611, 9.169], [5.888, 6.121, 8.703], [2.759, 6.649, 10.866], [10.328, 5.417, 8.081], [1.398, 2.364, 6.63], [1.23, 7.497, 6.056], [7.261, 8.503, 12.559], [0.799, 9.196, 13.162], [1.045, 3.868, 6.206], [3.092, 2.526, 10.667], [9.166, 0.664, 9.002], [3.33, 0.616, 7.561], [4.938, 7.411, 9.1], [7.004, 7.754, 13.981], [4.761, 0.127, 7.022], [4.838, 8.933, 16.409], [7.812, 6.218, 15.996], [5.347, 4.935, 7.681], [2.862, 10.32, 11.687], [4.253, 4.158, 8.59], [8.725, 9.244, 12.684], [7.31, 9.97, 7.238], [1.42, 6.737, 9.974], [8.882, 6.729, 11.007], [4.71, 5.647, 6.365], [8.656, 3.636, 10.329], [0.608, 2.029, 8.011], [0.932, 1.259, 5.501], [1.061, 0.759, 10.227], [3.703, 7.352, 8.043], [3.026, 5.061, 10.905], [5.804, 9.42, 7.306], [5.333, 3.934, 11.025], [7.987, 7.668, 15.295], [8.168, 1.87, 6.856], [10.45, 1.576, 9.41], [9.794, 10.191, 6.733], [9.936, 7.038, 12.22], [6.131, 9.632, 12.324], [4.912, 6.628, 17.616], [0.265, 6.257, 5.612], [1.03, 7.616, 7.685], [5.348, 8.243, 6.238], [2.071, 10.156, 7.155], [5.714, 8.797, 8.81], [7.937, 3.423, 7.229], [10.07, 2.852, 10.326], [8.584, 0.428, 7.48], [2.64, 0.96, 10.503], [3.926, 3.882, 10.231], [2.333, 9.105, 12.643], [6.418, 3.913, 7.053], [10.377, 4.962, 6.519], [2.784, 7.264, 5.628], [4.207, 7.326, 10.509], [2.465, 7.56, 12.184], [8.784, 5.137, 10.892], [6.675, 3.867, 13.459], [0.256, 6.779, 8.85], [6.101, 0.525, 13.179], [7.436, 7.421, 11.356], [2.973, 2.084, 6.932], [9.44, 7.344, 9.603], [0.846, 8.879, 5.285], [3.26, 9.261, 13.997], [8.918, 4.305, 6.274], [6.274, 3.152, 12.09], [3.442, 0.354, 25.651], [10.062, 7.352, 24.187], [5.928, 2.103, 23.887], [8.475, 5.514, 21.68], [5.926, 5.602, 23.894], [4.636, 7.273, 22.058], [7.681, 1.007, 13.284], [9.845, 3.769, 21.997], [5.204, 0.679, 17.929], [9.785, 7.278, 18.026], [0.677, 9.1, 23.895], [0.856, 4.433, 18.324], [0.674, 5.603, 23.9], [0.2, 7.127, 19.922], [1.778, 2.057, 18.669], [2.149, 2.103, 25.279], [5.491, 0.297, 20.063], [8.69, 3.851, 25.656], [8.651, 2.108, 23.691], [7.121, 9.508, 20.363], [7.246, 3.974, 21.597], [3.404, 2.11, 23.695], [9.235, 0.393, 21.996], [10.062, 3.852, 24.184], [3.336, 2.156, 21.661], [2.92, 0.377, 16.42], [0.853, 2.96, 20.152], [8.458, 2.236, 21.53], [5.927, 9.101, 23.892], [4.185, 3.958, 18.092], [9.432, 2.436, 19.734], [3.402, 9.1, 23.698], [3.44, 3.852, 25.653], [8.648, 5.601, 23.699], [2.148, 5.601, 25.284], [5.734, 7.543, 20.308], [1.54, 1.512, 21.27], [8.619, 9.002, 21.598], [2.148, 9.101, 25.282], [6.513, 0.238, 16.514], [8.691, 0.355, 25.646], [8.689, 7.352, 25.657], [7.397, 9.101, 25.28], [9.921, 7.273, 21.933], [10.065, 0.353, 24.178], [6.249, 3.851, 25.705], [3.399, 5.601, 23.697], [7.399, 2.103, 25.276], [3.439, 7.351, 25.652], [4.815, 0.353, 24.181], [6.252, 0.354, 25.705], [0.999, 3.851, 25.711], [3.421, 5.703, 21.506], [7.397, 5.601, 25.282], [7.366, 7.2, 21.572], [8.133, 2.469, 18.137], [1.002, 0.353, 25.705], [0.999, 7.354, 25.715], [6.249, 7.353, 25.708], [6.968, 1.857, 20.105], [4.651, 9.048, 19.703], [9.801, 8.952, 19.956], [4.811, 3.852, 24.18], [8.651, 9.098, 23.697], [4.577, 3.842, 22.052], [2.018, 6.713, 20.465], [0.677, 2.104, 23.892], [4.812, 7.35, 24.181], [9.744, 0.398, 15.103], [8.35, 5.782, 18.021], [9.414, 5.556, 19.888], [2.289, 4.005, 21.055], [9.18, 3.052, 14.366], [0.868, 3.438, 16.871], [7.999, 0.37, 17.935], [4.347, 5.231, 16.876], [2.446, 2.914, 16.307], [3.516, 1.964, 17.901], [5.506, 4.672, 15.724], [2.182, 8.27, 16.459], [5.62, 0.322, 14.682], [0.052, 1.375, 12.686], [5.452, 1.733, 12.348], [9.336, 1.422, 13.83], [0.461, 4.442, 15.596], [2.912, 5.636, 16.104], [7.646, 8.89, 16.327], [4.915, 5.661, 20.118], [8.438, 8.905, 18.385], [4.323, 2.101, 19.866], [10.235, 2.129, 16.994], [7.069, 2.188, 16.303], [7.46, 4.011, 15.287], [8.748, 4.079, 16.999], [3.297, 9.328, 15.811], [9.531, 7.841, 14.727], [7.091, 4.206, 18.777], [5.728, 3.743, 20.198], [4.724, 0.591, 21.932], [7.206, 7.294, 18.781]]}, "structure_after_r2SCAN": {"cell_angstrom": [10.5, 10.5, 31.0], "elements": "Si Si O O Si O O Si O Si Si Si O O O O Si Si O O O O Si O O O O O Si O Si O O O O O Si O Si O Si O O O O O O O O O Si O Si Si Si Si O Si O O O O O Si Si O O O O O O Si O Hf O Hf O O O O O O O O O Hf O Hf Hf O O O O O O Hf Hf O Hf Hf O O O O O O Hf Hf O Hf Hf Hf O O Hf O Hf O O Hf O Hf O O Hf Hf O Hf O O O O O O Hf O O O O Hf O Hf O O O Tc O Tc O Sc O O O O O Tc O O O O Sc O O O Sc O Tc O O Sc O O", "tags": "0110000100011010001011010101101001010110101110000001011100011110110101012221211111212112122112121111211222211121222122222222121122211122112211111111111111111111111111111111", "positions_angstrom": [[4.136, 7.156, 6.485], [9.946, 8.373, 13.209], [7.642, 2.856, 11.256], [8.192, 3.64, 8.803], [0.783, 10.255, 6.137], [3.46, 0.611, 9.169], [5.888, 6.121, 8.703], [2.754, 6.662, 10.872], [10.328, 5.417, 8.081], [1.398, 2.364, 6.63], [1.23, 7.497, 6.056], [7.269, 8.573, 12.533], [0.803, 9.242, 13.132], [1.045, 3.868, 6.206], [3.107, 2.537, 10.666], [9.166, 0.664, 9.002], [3.33, 0.616, 7.561], [4.938, 7.411, 9.1], [7.005, 7.861, 13.969], [4.761, 0.127, 7.022], [4.838, 9.069, 16.421], [7.808, 6.363, 16.008], [5.347, 4.935, 7.681], [2.876, 10.342, 11.691], [4.253, 4.158, 8.59], [8.736, 9.31, 12.635], [7.31, 9.97, 7.238], [1.414, 6.743, 9.98], [8.878, 6.766, 10.998], [4.71, 5.647, 6.365], [8.665, 3.664, 10.326], [0.608, 2.029, 8.011], [0.932, 1.259, 5.501], [1.065, 0.773, 10.23], [3.703, 7.352, 8.043], [3.021, 5.074, 10.904], [5.804, 9.42, 7.306], [5.338, 3.983, 11.022], [7.982, 7.801, 15.293], [8.168, 1.87, 6.856], [10.448, 1.582, 9.413], [9.794, 10.191, 6.733], [9.93, 7.092, 12.204], [6.147, 9.712, 12.294], [4.876, 6.764, 17.611], [0.265, 6.257, 5.612], [1.03, 7.616, 7.685], [5.348, 8.243, 6.238], [2.071, 10.156, 7.155], [5.714, 8.797, 8.81], [7.937, 3.423, 7.229], [10.073, 2.868, 10.316], [8.584, 0.428, 7.48], [2.647, 0.974, 10.504], [3.931, 3.899, 10.236], [2.34, 9.129, 12.644], [6.418, 3.913, 7.053], [10.377, 4.962, 6.519], [2.784, 7.264, 5.628], [4.202, 7.333, 10.504], [2.476, 7.585, 12.186], [8.798, 5.17, 10.88], [6.693, 3.942, 13.451], [0.256, 6.779, 8.85], [6.106, 0.586, 13.177], [7.437, 7.465, 11.347], [2.973, 2.084, 6.932], [9.438, 7.365, 9.585], [0.846, 8.879, 5.285], [3.246, 9.296, 14.019], [8.918, 4.305, 6.274], [6.285, 3.216, 12.096], [3.434, 0.52, 25.661], [10.054, 7.518, 24.198], [5.92, 2.269, 23.898], [8.476, 5.679, 21.694], [5.917, 5.768, 23.905], [4.63, 7.437, 22.055], [7.695, 1.067, 13.311], [9.847, 3.93, 22.002], [5.185, 0.819, 17.91], [9.784, 7.431, 18.032], [0.668, 9.267, 23.905], [0.85, 4.584, 18.315], [0.666, 5.769, 23.911], [0.2, 7.291, 19.94], [1.754, 2.23, 18.653], [2.141, 2.269, 25.29], [5.481, 0.447, 20.064], [8.682, 4.017, 25.666], [8.643, 2.274, 23.702], [7.106, 9.657, 20.378], [7.248, 4.143, 21.599], [3.396, 2.276, 23.706], [9.213, 0.559, 21.999], [10.053, 4.018, 24.194], [3.335, 2.317, 21.668], [2.883, 0.469, 16.402], [0.854, 3.138, 20.162], [8.45, 2.404, 21.538], [5.918, 9.268, 23.902], [4.186, 4.102, 18.056], [9.428, 2.614, 19.746], [3.394, 9.266, 23.709], [3.432, 4.018, 25.664], [8.64, 5.767, 23.709], [2.14, 5.767, 25.294], [5.729, 7.699, 20.32], [1.535, 1.678, 21.255], [8.613, 9.166, 21.606], [2.139, 9.267, 25.293], [6.511, 0.395, 16.52], [8.682, 0.521, 25.656], [8.681, 7.518, 25.668], [7.388, 9.267, 25.29], [9.922, 7.433, 21.942], [10.056, 0.519, 24.189], [6.241, 4.017, 25.715], [3.391, 5.767, 23.708], [7.39, 2.269, 25.286], [3.431, 7.517, 25.662], [4.806, 0.519, 24.191], [6.243, 0.52, 25.715], [0.991, 4.017, 25.721], [3.427, 5.857, 21.519], [7.388, 5.767, 25.292], [7.368, 7.356, 21.572], [8.14, 2.613, 18.156], [0.993, 0.519, 25.716], [0.991, 7.52, 25.725], [6.24, 7.519, 25.718], [6.967, 2.011, 20.109], [4.643, 9.204, 19.695], [9.78, 9.108, 19.965], [4.803, 4.018, 24.19], [8.642, 9.264, 23.707], [4.582, 4.0, 22.053], [2.011, 6.86, 20.484], [0.668, 2.27, 23.902], [4.803, 7.516, 24.192], [9.758, 0.482, 15.108], [8.359, 5.925, 18.032], [9.417, 5.716, 19.901], [2.298, 4.161, 21.061], [9.194, 3.124, 14.363], [0.869, 3.556, 16.877], [7.969, 0.515, 17.95], [4.348, 5.37, 16.844], [2.45, 3.022, 16.306], [3.498, 2.1, 17.906], [5.534, 4.824, 15.713], [2.208, 8.357, 16.515], [5.601, 0.388, 14.67], [0.054, 1.436, 12.689], [5.467, 1.8, 12.352], [9.348, 1.501, 13.839], [0.472, 4.551, 15.592], [2.928, 5.746, 16.031], [7.649, 9.044, 16.297], [4.909, 5.817, 20.118], [8.433, 9.045, 18.399], [4.309, 2.257, 19.86], [10.223, 2.255, 16.995], [7.062, 2.329, 16.293], [7.472, 4.136, 15.304], [8.748, 4.216, 16.993], [3.291, 9.419, 15.834], [9.523, 7.943, 14.708], [7.1, 4.354, 18.784], [5.729, 3.897, 20.203], [4.726, 0.755, 21.932], [7.202, 7.436, 18.772]]}, "run_times": ["melt and quench of 2 cells with the learned potential PET-MAD, 64 runs (172 atoms): 2,296 to 7,483 s each on 4 vCPUs (AMD EPYC, Intel Xeon).", "r²SCAN relaxation, 128 runs (172 atoms): 174 to 1,281 s each on 16 vCPUs (AMD EPYC, Intel Xeon).", "HSE06 single point, 4 runs (172 atoms): 741 to 2,002 s each on 16 vCPUs (AMD EPYC, Intel Xeon)."]}